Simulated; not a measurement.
{"formula": "RhPt2Au", "space_group": "P4mm", "property": "band gap", "method": {"name": "HSE06, without phonons or spin–orbit coupling", "program": "dft", "known_error": "In our tests HSE06 closed several narrow gaps, of up to 0.3 eV, and an optical one of 0.75 eV. A zero can also be false where the real crystal has a lower symmetry."}, "notes": ["The remaining notes are on the crystal's structure and ground state.", "The magnetic orders were compared without spin–orbit coupling, which is strong on Rh, and can change which is lowest.", "r²SCAN can give a metal moments that are too large, or that the real one lacks, and can choose the wrong order."], "values": {"band_gap_eV": 0.0}, "structure": {"cell": {"a": 2.789, "c": 7.99}, "sites": [["Rh", "1a", 0, 0, 0], ["Pt", "1a", 0, 0, 0.4816], ["Pt", "1b", 0.5, 0.5, 0.2326], ["Au", "1b", 0.5, 0.5, 0.7446]], "relaxed_in": "r²SCAN", "starting_structure": "a calculated one from the Alexandria database"}, "ground_state": {"method": "r²SCAN", "program": "dft", "energy_above_hull_meV_per_atom": 71, "band_gap_eV": 0.0, "band_gap_with_spin_orbit_eV": 0.0, "magnetic_order": "ferromagnetic"}, "notes_on_the_results": {"notes": ["Neither spin has a gap at the Fermi level in HSE06."]}, "run_times": {"this_property": ["HSE06 single point with band energies (4 atoms, 288 k-points, bands at 7 k-points, spin-polarised): 29 s on 16 vCPUs (Intel Xeon).", "HSE06 single point (4 atoms, 288 k-points, spin-polarised): 30 s on 16 vCPUs (Intel Xeon).", "Together these used 16 vCPU-minutes."]}}